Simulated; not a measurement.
{"formula": "C8H8I2", "space_group": "P2_1/c", "property": "orbital make-up of the electronic states", "method": {"name": "r²SCAN+rVV10, with Löwdin's projections of the states", "program": "our DFT code", "known_error": "In our tests on 61 crystals, our DFT code and VASP agreed within 0.05 eV on a centre and 1 point on a share nine times in ten, but another choice of orbitals often changes a share by 10 to 60% of itself, and typically moves a centre by 0.1 eV, or by 0.3 for an early metal's d and 0.7 for a metal's p."}, "notes": ["Our DFT code projects the states on free atoms' orbitals, made orthogonal by Löwdin's method, and our own script averages over energy, so counts and shares are approximate.", "A shell's centre is the mean energy of the middle 80% of its filled states, over all its element's atoms, and its marks are the means around their 10% and 90% points. Its count includes its share of the bonds, so a formally empty shell has one too.", "Energies are from the valence-band top, and states are counted down to −12 eV, or −17 for C 2p and I 5p. A shell may have gaps between its marks, so its centre is a mean and needn't be a level. Weight in a distant band can pull a mark far out, and the centre too.", "The shares of the highest filled and the lowest empty state are means over any states that are degenerate with them. Those within 0.3 eV can differ, since a flatter band nearby can outweigh that state.", "The rest of the states lies in shells that aren't named, such as most elements' outer s, or in no orbital, as between the atoms.", "These states are calculated without spin–orbit coupling, which would split I 5p.", "The remaining notes are on the crystal's structure and ground state.", "In a crystal of molecules, the gap in r²SCAN+rVV10 was typically 35 to 45% narrower than by G₀W₀ in our tests.", "With spin–orbit coupling a gap in r²SCAN+rVV10 is usually too narrow, so it needn't be nearer the real one than the gap without."], "values": {"filled_shells": {"C 2p": {"electrons_per_atom": 3.1, "centre_eV": null, "lower_mark_eV": null, "upper_mark_eV": -1.1}, "H 1s": {"electrons_per_atom": 0.7, "centre_eV": -5.56, "lower_mark_eV": -9.8, "upper_mark_eV": -2.7}, "I 5p": {"electrons_per_atom": 5.1, "centre_eV": -1.26, "lower_mark_eV": -4.0, "upper_mark_eV": -0.2}}, "shares_within_0.3_eV_of_the_valence_band_top_percent": {"I 5p": 57, "C 2p": 41, "H 1s": 1, "the rest": 1}, "shares_within_0.3_eV_of_the_conduction_band_bottom_percent": {"C 2p": 56, "I 5p": 33, "the rest": 11}, "shares_of_the_highest_filled_state_percent": {"C 2p": 52, "I 5p": 45, "H 1s": 2, "the rest": 1}, "shares_of_the_lowest_empty_state_percent": {"C 2p": 56, "I 5p": 32, "the rest": 12}}, "structure": {"cell": {"a": 9.068, "b": 4.53, "c": 11.217, "beta": 100.38}, "sites": [["C", "4e", 0.0164, 0.1934, 0.0977], ["C", "4e", 0.1249, 0.6543, 0.4745], ["C", "4e", 0.1397, 0.0418, 0.0722], ["C", "4e", 0.2551, 0.6761, 0.9498], ["H", "4e", 0.0299, 0.1528, 0.6732], ["H", "4e", 0.2492, 0.0757, 0.1281], ["H", "4e", 0.2248, 0.027, 0.3999], ["H", "4e", 0.34, 0.6361, 0.0299], ["I", "4e", 0.3816, 0.5795, 0.3305]], "relaxed_in": "r²SCAN+rVV10", "starting_structure": "a measured one from the Crystallography Open Database"}, "ground_state": {"method": "r²SCAN+rVV10", "program": "our DFT code", "energy_above_hull_meV_per_atom": 130, "magnetic_order": "none"}, "notes_on_the_results": {"notes": ["Part of C 2p lies far down, among the s bands, which pull its lower mark down to −11.0 eV, and can pull its centre too, which comes out at −5.03 eV, so neither is given as a value."]}, "run_times": {"this_property": ["Our DFT code, r²SCAN+rVV10 single point with density of states (36 atoms, 54 k-points, 420-point k-mesh for the density of states): 45 s on 16 vCPUs (AMD EPYC)."]}}